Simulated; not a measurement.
{"step": "Nb(CH3)3Cl* → Nb(CH3)2Cl* + CH3*", "face": "NbSi₂(10-12)", "about": "Part of a network of reactions for the thermal atomic layer deposition of NbSi2 on itself. The slab was cut from the crystal at rev-vdW-DF2's lattice (a = 4.810, c = 6.607 Å), and is 7.6 Å thick, with its lowest 52% of atoms held and Si outermost. In rev-vdW-DF2 it had the lowest surface energy, by only 1 to 3%, of 24 endings of 6 low-index faces that aren't polar, each in its smallest cell, at chemical potentials midway between those of the film's equilibria with its two neighbouring solids. In rev-vdW-DF2's tests of this slab with Cl, CO and an adatom, a finer k-mesh than the energies' moved an energy of adsorption by up to 0.006 eV (0.5%), a wider cell (where the site was the same) by 0.01 eV (1.0%), and more held layers by 0.03 eV (2.5%), where the percentages are of those energies' mean size.", "method": "Plane-wave PAW DFT in our DFT code. rev-vdW-DF2 made the structures and vibrations, from starts that learned potentials proposed, and r²SCAN+rVV10, optB88-vdW and RPBE are single points on those structures. optB88-vdW is close kin to rev-vdW-DF2, so their agreement shows little, and RPBE has no dispersion, so it binds large fragments too weakly. A star marks what is adsorbed. Each fragment is alone in its cell on a clean face, where a film that grows is crowded and rough. Energies are electronic, with no zero-point energy unless they say so. The slab is Nb27Si60, with its lowest 45 atoms held, in a cell of 1.53 nm² by 25 Å, with a dipole correction. Its k-mesh is 2×2 shifted for structures and 3×3 shifted for energies, which are extrapolated from a Gaussian smearing of 0.2 eV. Each energy had a search for lower electronic states. rev-vdW-DF2's also tested for a magnet, and the other methods have spin only where it found one. Wavenumbers are with the slab held still, so by the reduced mass the stretch of a bond to one of its atoms is too low, by up to about half where that atom is much the lighter. Reactants and products are each at their lowest found, and apart, from runs that aren't among those timed here. Atoms count as bonded within 1.22 times the sum of their covalent radii plus 0.1 Å, and hollows of different stacking aren't told apart.", "search": "The learned potential PET-MAD began 18 scans and 40 guesses with the bonds half made, and refined the lowest, which it also tried at 24 other places. Another learned potential climbed from 32 copies of the lowest tops. A second search began from a low pose of Nb(CH3)3Cl* that DFT had relaxed. DFT tried 3 of the lowest paths, and a lower one may exist. Moves between sites and conformers are taken to be faster than the step. One calculator jumped between all these structures, which is the likely cause of any warning on its trajectory's energy.", "known_errors": ["Against 15 barriers of small molecules on Ru, Rh, Ir and NiAl, derived from measurements (three are those of functionals that match molecular beams, one of them RPBE), the mean absolute error was 0.41 eV (46% of the mean size) in rev-vdW-DF2, 0.50 (55%) in r²SCAN+rVV10, 0.35 (39%) in optB88-vdW and 0.16 (18%) in RPBE. On average rev-vdW-DF2 put the 7 from the gas 0.56 eV (77%) too low, the 5 splittings on the surface 0.29 eV (31%) too low and the 3 recombinations 0.28 eV (22%) too high. In rev-vdW-DF2, 29 differences between them of over 0.2 eV (0.87 on average) were 58% off, and 86% had the right sign. So rev-vdW-DF2 missed our pass mark (0.2 eV and 25%, with differences under 50% off and 85% right in sign). RPBE met it. Trends between faces are barely tested. No measured case had a halogen, a precursor or a large ligand, or was on Mo or a silicide.", "In all 26 whole reactions that were checked against tabulated enthalpies (of metal halides, carbonyls and RuO₄), all four methods put the way from the gaseous precursor to the film too far uphill, by a mean 1.6 to 1.9 eV a molecule (47% to 57% of the mean size). Their spread doesn't show this error, and how it's shared among the steps is unknown.", "A random 162 steps were searched again on PET-MAD alone, about three times as hard and from another seed. In rev-vdW-DF2 its top was over 0.1 eV lower (about 14% of a typical barrier) in 24, and that much higher in 11. Only 10 of the lower ones were converged saddles that lead to the products, and those were at most 0.5 eV lower.", "As a test of the program alone, VASP made r²SCAN+rVV10 single points on the same structures for 1099 steps of smaller fragments without spin. Its barriers differed from our DFT code's by a mean 0.004 eV (0.6% of their mean size), and by at most 0.03."], "outcome": "On the lowest proposed path DFT couldn't converge this step's saddle, so the barrier is only an estimate, which may be too high or too low. The top is no stationary point: DFT relaxed it with its reacting coordinates held where PET-MAD's path was highest, and with springs on any other bond within the adsorbate that was about to part. Its distances from the slab were held too, as a first relaxation slid away from that point or was otherwise unsound. ", "reaction_energy_eV": {"rev-vdW-DF2": -1.3, "r²SCAN+rVV10": -1.54, "optB88-vdW": -1.4, "RPBE": -1.39, "range": "0.24 eV, 17% of their mean size (0.24 eV without RPBE)", "signs": "agree"}, "in_rev-vdW-DF2": {"apart": {"Nb(CH3)3Cl*": "Nb to 2 Nb and 5 Si; C to 1 Nb and 1 Si; H to 1 Nb (×2); C to 1 Nb; Cl to 1 Si", "Nb(CH3)2Cl*": "Nb to 2 Nb and 4 Si; C to 1 Nb; Cl to 1 Nb", "CH3*": "C to 1 Nb and 1 Si; H to 1 Nb"}, "at_the_top": {"bonds_to_the_slab_Å": {"Nb1–Si(s)": [2.6, 2.63, 2.79, 2.87, 2.92], "Nb1–Nb(s)": [3.06, 3.32], "C6–Si(s)": [2.01], "C6–Nb(s)": [2.56], "H8–Nb(s)": [2.15], "C10–Nb(s)": [2.62], "H13–Nb(s)": [2.16], "Cl14–Si(s)": [2.21]}, "own_bonds_Å": {"Nb1–C2": 2.28, "Nb1–C6": 2.53, "Nb1–H7": 2.17, "Nb1–C10": 2.3, "C10–H13": 1.15, "Nb1–Cl14": 2.81}, "bader_charge_e": -0.86, "bader_charges_e": {"Nb1": 1.36, "C2": -0.41, "C6": -0.8, "C10": -0.46, "Cl14": -0.69}, "work_function_eV": {"clean": 4.98, "with_it": 4.59}, "d_band_centre_of_the_bonded_atoms_when_clean_eV": 0.64, "largest_move_of_a_slab_atom_Å": 0.25, "wavenumbers_cm-1": "76 79 105 118 152 167 179 216 233 241 258 266 274 285 358 411 418 431 539 593 624 643 673 785 1126 1250 1258 1294 1333 1384 1392 1401 1406 2483 2560 2715 2907 2943 2957 2986 2999 3021", "structure_Å": "Nb1 0.00 0.00 1.04; C2 1.16 0.28 2.98; H3 1.96 -0.48 2.96; H4 0.49 0.04 3.82; H5 1.64 1.25 3.17; C6 -0.62 2.42 1.46; H7 -0.13 1.80 2.25; H8 0.12 3.27 1.29; H9 -1.47 2.91 1.96; C10 -2.09 -0.36 1.93; H11 -2.35 0.56 2.48; H12 -1.97 -1.19 2.64; H13 -3.09 -0.61 1.43; Cl14 0.10 -2.59 2.11; Si(s) -0.06 0.18 -1.59; Nb(s) -2.45 -0.79 -0.63; Nb(s) 0.70 2.73 -0.72; Si(s) 1.73 -1.38 -0.66; Si(s) -0.65 -2.61 0.03; Si(s) 2.51 1.04 -0.02; Si(s) -1.67 1.65 -0.07"}}, "notes": ["Another path has a saddle in rev-vdW-DF2, at +0.33 eV from this top."], "doubts": ["Some of these results are doubtful; see the notes after them."], "notes_on_the_results": {"doubts": ["Nb(CH3)2Cl* moves distant atoms of the slab by up to 0.94 Å, so its energy may include a change of the face itself."]}, "run_times": ["a search for a fragment's poses with the learned potential PET-MAD (101 atoms): 747 s on 16 vCPUs (AMD EPYC).", "a search for a step's saddles with the learned potential PET-MAD, 2 runs (101 atoms): 1,522 to 2,188 s each on 16 vCPUs (AMD EPYC, Intel Xeon).", "rev-vdW-DF2 search for a saddle and its ends in our DFT code, with the learned potential PET-MAD choosing the steps, 4 runs (101 atoms): 442 to 5,132 s each on 16 vCPUs (AMD EPYC, Intel Xeon).", "rev-vdW-DF2 relaxation of a slab in our DFT code (87 atoms): 33 s on 16 vCPUs (AMD EPYC).", "rev-vdW-DF2 single point on a slab in our DFT code, with a search for lower electronic states, 3 runs (87 to 101 atoms): 16 to 513 s each on 16 vCPUs (AMD EPYC, Intel Xeon).", "r²SCAN+rVV10 single point on a slab in our DFT code, with a search for lower electronic states, 2 runs (87 to 101 atoms): 89 to 212 s each on 16 vCPUs (AMD EPYC, Intel Xeon).", "optB88-vdW single point on a slab in our DFT code, with a search for lower electronic states, 2 runs (87 to 101 atoms): 48 to 54 s each on 16 vCPUs (AMD EPYC).", "RPBE single point on a slab in our DFT code, with a search for lower electronic states, 2 runs (87 to 101 atoms): 24 to 97 s each on 16 vCPUs (AMD EPYC, Intel Xeon).", "searches for saddles and their ends with a learned potential, and not DFT (101 atoms): 32 s on one shared H100.", "rev-vdW-DF2 relaxation of a held top in our DFT code, with the learned potential PET-MAD choosing the steps (101 atoms): 128 s on 16 vCPUs (Intel Xeon).", "rev-vdW-DF2 force constants of an adsorbate by finite differences in our DFT code, 3 runs (101 atoms): 426 to 914 s each on 16 vCPUs (AMD EPYC, Intel Xeon)."]}